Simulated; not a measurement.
{"formula": "SbO(AsO4)", "space_group": "P2_12_12_1", "property": "point defect", "of": {"defect": "interstitial Sb"}, "method": {"name": "HSE06 supercell at one k-point, with the atoms held where r²SCAN left them after a search in PBEsol, and corrected for its size", "program": "VASP 6.6.1, with our DFT code for the band gap and the permittivities, and pydefect 0.10.1 for the correction", "known_error": "This sort of defect wasn't checked systematically, but donors' levels deeper than 0.1 eV were 0.3 eV from measured ones on average, and anion vacancies' 0.5 eV."}, "notes": ["Charges from +3 to +1 were calculated, in a supercell of 56 atoms whose images lie 9.8 Å apart. There, at one mean-value k-point, away from Γ, VASP relaxed twelve defect structures with PBEsol, and then, with r²SCAN, the best at each charge that the defect held. A relaxation stops, often at its first step in the second functional, once it is predicted to gain under 4 meV more in the first or 8 meV in the second, and that gain is counted. One that runs out of steps may have up to 50 meV left. The size correction (after Kumagai and Oba) uses a static permittivity of 6.5 to 8.4 by axis.", "VASP then ran HSE06 on three of the defect's structures and on the perfect cell, with the atoms held. Those are the states that were stable in r²SCAN or might become so, and the hybrid hasn't tested any other charge. The valence-band top is the perfect cell's highest level, moved by r²SCAN's step from its k-point to the true top, and the gap of 4.0 eV is HSE06's by our DFT code. These values leave out spin–orbit coupling, which hardly changes the ground state's gap.", "Only its likeliest places were calculated, so a lower one may have been missed. Only the nearest neighbours are listed, so longer bonds may be left out.", "The remaining notes are on the crystal's structure and ground state.", "The gap in r²SCAN is typically 20 to 30% too narrow, by our tests."], "caution": "Some of these results are doubtful; see the notes after them.", "values": {"host_band_gap_eV": 3.97, "stable_charges": null, "transition_levels": [{"charges": "+3/+1", "above_valence_band_eV": 2.43, "below_conduction_band_eV": 1.54}, {"charges": "+1/0", "above_valence_band_eV": null, "below_conduction_band_eV": null}]}, "structure": {"cell": {"a": 4.923, "b": 8.789, "c": 9.215}, "sites": [["Sb", "4a", 0.1171, 0.152, 0.3972], ["As", "4a", 0.1069, 0.5291, 0.7879], ["O", "4a", 0.0503, 0.5011, 0.9675], ["O", "4a", 0.0797, 0.8243, 0.0283], ["O", "4a", 0.1778, 0.6123, 0.2454], ["O", "4a", 0.1869, 0.0201, 0.8061], ["O", "4a", 0.2226, 0.706, 0.7494]], "relaxed_in": "r²SCAN", "starting_structure": "a calculated one from the Materials Project"}, "ground_state": {"method": "r²SCAN", "program": "our DFT code", "energy_above_hull_meV_per_atom": 0, "magnetic_order": "none"}, "notes_on_the_results": {"notes": ["The study in r²SCAN has these doubts. No charge more negative than +1 was calculated. The defect may rearrange again to take more carriers, so which of those are stable isn't known. The hybrid ran only on its structures, so a level beside a charge of 0 isn't settled here either.", "As the Fermi level rises through the gap, the defect's charge seems to go from +3 to +1, then 0. (+3/+1) lies 2.43 eV above the valence-band top and 1.54 eV below the conduction-band bottom. It takes more than one electron at once (negative U), and there the charge +2 lies 0.53 eV higher. (+1/0) is shallow: no supercell had that charge, and a hydrogen-like model with a calculated band mass of 0.42 free-electron masses binds it by roughly 0.11 eV. No negative state was found to be stable in the gap.", "Counting from the valence-band top, the study from r²SCAN's energies, in the same gap, has (+3/+1) at 2.43 eV; (+1/0) shallow, about 0.11 eV from the conduction-band bottom by a hydrogen-like model. Not all of that study's levels are settled.", "At a charge of +3, it has 5 O at 2.17 to 2.35 Å. At a charge of +1, it has 4 O at 1.96 to 2.38 Å, and one O atom has moved 1.0 Å off its site.", "At a charge of +1 at least one starting structure didn't settle, or rearranged the whole cell, and is left out. No run was made at a charge of 0, so a deeper state there isn't ruled out. No run was made at a negative charge, since the search stops where PBEsol shows no level of the defect's own for more electrons, so such a state isn't ruled out. The search stops at a charge of +3, though the defect has more electrons to lose. So a level may be missing where the Fermi level is low. No search was made for a distortion that traps its electron on the host's atoms, and one so light is taken to stay free.", "HSE06 often makes so wide a gap too narrow, by a few tenths of an eV or, in the widest, by over 2 eV, so levels may lie further from one edge or both than is given, and one just inside the true gap may be missed.", "The remaining notes are on the crystal's structure and ground state.", "Only estimates put some other structures of this formula higher, so one may still be lower. They rest partly on a stored DFT result in our DFT code's r²SCAN+rVV10, shifted by a fit to the scale of our DFT code's r²SCAN, and partly on a structure that a learned potential relaxed, and DFT didn't."]}, "run_times": {"this_property": ["Our DFT code, r²SCAN single point (28 atoms, 24 k-points): 16 s on 4 vCPUs (AMD EPYC).", "Our DFT code, HSE06 single point with band energies (28 atoms, 45 k-points, bands at 1 k-point): 3.5 min on 16 vCPUs (AMD EPYC).", "Our DFT code, r²SCAN single point with band energies (28 atoms, 54 k-points, bands at 4 k-points): 37 s on 4 vCPUs (AMD EPYC).", "Our DFT code, r²SCAN DFPT Γ-point phonons, permittivity and Born charges with their ground state (28 atoms, 54 k-points, further k-points of its own for the field's response): 2.5 min on 16 vCPUs (AMD EPYC).", "pydefect, finite-size charge corrections, 20 runs: 2 to 3 s each on 4 vCPUs (AMD EPYC), summing to 48 s.", "Its runs, timed or not, include those on the perfect crystal, and the semilocal search for the defect's structures."]}}